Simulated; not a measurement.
{"formula": "Rh8Zn", "space_group": "I4/mmm", "property": "magnetic moments under pressure", "method": {"name": "r²SCAN, from cells of slightly less and more volume with the shape and atoms relaxed, at 0 K", "program": "dft", "known_error": "In our tests of r²SCAN on three strongly magnetic metals, the net moment's fall with pressure was within 12% of the measured one in two of them, but three times too small in YFe₂, and in 29 crystals whose d ln m/d ln V was 1 or more, another meta-GGA found no magnetic order in half, and typically differed by a factor of two in the rest."}, "caution": "The crystal's structure or ground state is in some doubt; see the notes after the results.", "structure": {"cell": {"a": 8.076, "c": 3.802}, "sites": [["Rh", "8h", 0.3324, 0.3324, 0], ["Rh", "8i", 0.334, 0, 0], ["Zn", "2a", 0, 0, 0]], "relaxed_in": "r²SCAN", "starting_structure": "a calculated one from the Open Quantum Materials Database"}, "values": {"log_moment_slope_with_log_volume": 4.16, "hydrostatic_bulk_modulus_GPa": 245}, "ground_state": {"method": "r²SCAN", "program": "dft", "energy_above_hull_meV_per_atom": 58, "magnetic_order": "ferromagnetic"}, "notes_on_the_results": {"notes": ["With 2% less and more volume (steps of 0.02 in ln V), and the shape and atoms relaxed, in the same magnetic order, the pressure changes by +5.18 and −4.62 GPa, which is a bulk modulus of 245 GPa. Each 1% of volume changes a by 0.34% and c by 0.32%.", "The integral of the spin density's size, which is 0.43 μB per atom, changes by −7.60% when squeezed and by +9.05% when stretched, so d ln m/d ln V is 4.16. The net moment changes by −0.264 and +0.315 μB per formula unit.", "The remaining notes are on the crystal's structure and ground state.", "DFT often gives a metal weak moments that the real one lacks, so this one's may not be real.", "The ground state leaves out spin–orbit coupling, which is strong on Rh, and can change or remove the moments, and with them the order and any gap."]}, "run_times": {"this_property": ["r²SCAN relaxation in a fixed cell, 5 runs (9 atoms, 648 k-points, spin-polarised): from 15 s (1 step) to 33 s (3 steps) on 16 vCPUs (Intel Xeon), summing to 2.3 min."]}}